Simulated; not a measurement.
{"formula": "Ta4GeSiC2", "space_group": "P-6m2", "property": "relaxed structure and formation energy", "method": {"name": "r²SCAN", "program": "dft", "known_error": "On alloys and other crystals with few anions or none in our tests, it missed measured formation enthalpies by 0.05 eV per atom and volumes by 1.5% on average. Its competing phases and elements may have used any of our builds. Put on one zero, their energies agreed within 0.13 meV per atom in nine of ten, but about one magnetic run in fifty ended in another state."}, "notes": ["A learned potential took the relaxation's first steps, and DFT finished it. No distortion of lower symmetry was looked for, except any that an order of spins or orbitals brings, so the crystal may be unstable against one.", "The values with spin–orbit coupling rest on a further run, with no atom moved. All the others leave it out.", "The hull is built from a list of measured and predicted phases of these elements, in the same method. Most of those were relaxed by a learned potential and then loosely by DFT, which in a few left the potential's cell as it was.", "In our tests the cohesive energies of 22 transition metals missed by 0.4 eV per atom on average, and a compound carries its elements' errors in proportion.", "The states at the Fermi level are averaged over about 0.1 eV.", "A label such as Ta1 counts that element's sites, in the structure's order.", "Our list of phases has no other structure of this formula, so none was compared."], "values": {"formation_energy_eV_per_atom": -0.551, "energy_above_hull_meV_per_atom": 59, "cohesive_energy_eV_per_atom": 7.5, "band_gap_eV": 0.0, "states_at_fermi_level_per_eV_per_atom": 0.29, "unenhanced_sommerfeld_coefficient_mJ_per_K2_per_mol_of_atoms": 0.69, "density_g_per_cm3": 12.64, "volume_Å3_per_atom": 13.94, "magnetic_order": "none", "formation_energy_with_spin_orbit_eV_per_atom": -0.551, "band_gap_with_spin_orbit_eV": 0.0, "states_at_fermi_level_with_spin_orbit_per_eV_per_atom": 0.29, "dimensions_of_bonding": 3, "is_polar": false, "nearest_neighbours_Å": {"Ta–C": 2.2, "Ta–Si": 2.64, "Ta–Ge": 2.69}, "neighbours": {"Ta1": "3 C at 2.21 Å, 3 Si at 2.64 Å and 9 Ta (3 at 2.99 and 6 at 3.24 Å)", "Ta2": "3 C at 2.20 Å, 3 Ge at 2.69 Å and 9 Ta (3 at 2.99 and 6 at 3.24 Å)", "Ge": "6 Ta at 2.69 Å [trigonal prism]", "Si": "6 Ta at 2.64 Å [trigonal prism]", "C": "6 Ta (3 at 2.20 and 3 at 2.21 Å) [CTa₆ octahedron, angles 85 to 95°]"}, "shortest_distances_of_other_pairs_Å": {"Ge–Ge": 3.24, "Si–Si": 3.24}, "lowest_mixture_of_other_formulas": [{"formula": "Ta6C5", "space_group": "P3_112", "share_of_atoms": 0.55, "formation_energy_eV_per_atom": -0.718, "structure_is_by_analogy": true}, {"formula": "Ta5Si3", "space_group": "I4/mcm", "share_of_atoms": 0.314, "formation_energy_eV_per_atom": -0.669, "structure_is_from": "the Materials Project"}, {"formula": "Ge", "share_of_atoms": 0.125}, {"formula": "TaSi2", "space_group": "P6_422", "share_of_atoms": 0.011, "formation_energy_eV_per_atom": -0.46, "structure_is_from": "the Materials Project"}], "energy_above_that_mixture_meV_per_atom": 59}, "structure": {"cell": {"a": 3.24, "c": 12.268}, "sites": [["Ta", "2g", 0, 0, 0.3486], ["Ta", "2h", "1/3", "2/3", 0.158], ["Ge", "1a", 0, 0, 0], ["Si", "1d", "1/3", "2/3", 0.5], ["C", "2i", "2/3", "1/3", 0.2522]], "relaxed_in": "r²SCAN", "before_relaxation": {"source": "a calculated one from the Open Quantum Materials Database", "space_group": "P-6m2", "cell": {"a": 3.24, "c": 12.43}, "sites": [["Ta", "2g", 0, 0, 0.3481], ["Ta", "2h", "1/3", "2/3", 0.1593], ["Ge", "1a", 0, 0, 0], ["Si", "1d", "1/3", "2/3", 0.5], ["C", "2i", "2/3", "1/3", 0.2528]]}}, "notes_on_the_results": {"notes": ["Through its 3 C, each Ta shares edges with 3 Ta, and corners with 9 Ta (Ta–C–Ta 94 to 179°). That count leaves out Ge and Si.", "The formation energy is relative to bcc Ta, diamond Ge, diamond Si and graphite.", "No lower state came from starting with parallel spins.", "Its electrons could fill whole bands, but these overlap the next by at least 1.26 eV."]}, "run_times": {"relaxation_and_ground_state": ["The learned potential PET-MAD, first guess at the structure, which DFT may not use (8 atoms): 11 s on 4 vCPUs (AMD EPYC).", "r²SCAN single point, 5 runs (8 atoms): from 6 s (363 k-points, light settings) to 14 s (900 k-points) on 4 vCPUs (AMD EPYC), summing to 48 s.", "r²SCAN relaxation (8 atoms, 432 k-points, 5 steps): 16 s on 4 vCPUs (AMD EPYC).", "r²SCAN relaxation (8 atoms, 900 k-points, 4 steps): 9 s on 16 vCPUs (AMD EPYC).", "r²SCAN single point with band energies (8 atoms, 576 k-points, bands at 184 k-points): 24 s on 4 vCPUs (AMD EPYC).", "r²SCAN single point with density of states (8 atoms, 243 k-points, 1,944-point k-mesh for the density of states): 22 s on 4 vCPUs (AMD EPYC).", "r²SCAN+SOC single point with density of states (8 atoms, 243 k-points, 1,944-point k-mesh for the density of states): 16 s on 16 vCPUs (AMD EPYC).", "Together these used 15 vCPU-minutes."]}}